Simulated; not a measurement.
{"title": "A matched pair for the selective deposition of Ru: RuO₄, with PhNMe₂ as the inhibitor, on TiN(100) and on SiO₂", "precursor": "RuO₄ [ruthenium tetroxide]", "inhibitor": "PhNMe₂ [N,N-dimethylaniline]", "co-reactant": "H₂ [hydrogen]", "series": ["Selective deposition: each precursor, after PhNMe₂ [N,N-dimethylaniline], on two surfaces. The first is bare TiN(100), and the second is amorphous SiO₂ with 4.1 OH per nm²", "Selective deposition: RuO₄ [ruthenium tetroxide], after each inhibitor, on two surfaces. The first is bare TiN(100), and the second is amorphous SiO₂ with 4.1 OH per nm²"], "method": "Plane-wave PAW DFT, on periodic slabs. Learned potentials quenched any glass and proposed the poses and paths, and r²SCAN+rVV10 refined the lowest, so it gives the structures, bond lengths and charges. The other functionals' energies are single points on those structures, with hybrids only where the slab has a gap. A lower pose or path may exist, and only a few sorts of first reaction were searched. On a layer those were up to three sorts at what is left of the surface, and one attack on the inhibitor.", "known_errors": "Such calculations failed our test of whether they predict a measured selectivity. A kinetic rule, which we fixed beforehand, turned their energies into a call of growth on one surface, on the other, or with no selectivity. It was right for 22 of 50 published cases (44%), where always saying “no selectivity” is right for 25. Of the 25 selective cases it got 6 and had 3 backwards, and it called 9 of the other 25 selective. Where all the functionals agreed it was right for 19 of 38. On 24 further cases it got 11, as does that same guess. This tests the slabs, the energies and that rule together, and says nothing of any one energy's accuracy. The simpler comparisons of rates that are given here weren't tested themselves, and neither they nor the methods' agreement should be read as a forecast of whether or where a film grows. Each surface is one small, ideal patch, which is taken to stay as it is. A rate is that of the most reactive site that was found, however scarce, so a face with few such sites can seem as reactive as one with many. Steps, grain boundaries, dirt, later reactions, the precursor's decomposition in the gas and the growth of nuclei are left out, so a ratio of first steps' rates isn't a film's selectivity. This method's transition states missed our check against measurements: r²SCAN+rVV10 put 18 of 19, mostly of small molecules on silicon and metals, lower against the gas than experiments do, and was off by 0.38 eV on average (76% of their mean size, or 3.7 decades in a rate at 250 °C), and rev-vdW-DF2 by 0.30 eV (59%). A second check judged r²SCAN+rVV10's mean errors by pass marks that we fixed beforehand. Its measurements are mostly of small molecules, and its desorptions mostly of weakly bound ones, near 200 K. The 55 free-energy barriers to desorption from metals were 22% off, mostly too high, which passes, but is no better than guessing one value for all (rev-vdW-DF2 was 30% off, mostly too low, and misses). Without Au and Ag r²SCAN+rVV10's error is 32%, which would miss. The 31 on bare oxides and graphite were 18% off, which passes (rev-vdW-DF2 was 29% off, and misses). The 20 prefactors of desorption were 1.5 decades off, mostly too high, which only just passes, but is no better than guessing one value for all. The 16 free-energy barriers to a first reaction on metals were 26% off, mostly too low, which misses (rev-vdW-DF2 was 26% off, mostly too low, and misses). The 14 free-energy barriers to a layer's decomposition on metals were 51% off, mostly too high, which misses, and is no better than guessing one value for all (rev-vdW-DF2 was 50% off, and misses). The worst was four times too high, in a perfect layer that left its fragments no free site, and 3 more layers gave no value. The 10 chances that a precursor reacts at a collision were 4.2 decades off, too high in 8, which misses, and is no better than guessing one value for all (rev-vdW-DF2 was 4.0 decades off, too high in 8, and misses). About half of those references are our estimates from the dose that saturates a face, whereas the calculation is for its best site. The 12 chances that H₂ or CH₄ reacts at a collision with a metal were 1.6 decades off, too high in 12, which passes (rev-vdW-DF2 was 1.0 decades off, too high in 10, and passes). The 43 full layers' densities were 27% off, which misses. On metals the outcome was right for 42 of 43 molecules that react on heating, and 18 of 27 that leave whole, which misses. Another 5 of its slowest cases hadn't ended. No rate was checked for a precursor of Mo, Ru or Hf, on a native oxide, or for any precursor on a layer. The SiO₂ slab isn't in its lowest form. The values here count from the slab as it was prepared, unless they say otherwise.", "definitions": "Energies are electronic ones, in eV, with no zero-point term. A binding energy, a top and a reaction energy count from the surface and the molecule apart, and are negative where they lie lower. A reaction's top is its highest saddle, or what stands in for one, and its products may lie higher still. Its barrier is that top above the whole molecule's bound state, as it's given. No barrier was searched between that state and the gas or a path's start, so the desorption barrier is taken as the binding's size. A reaction's values are those of the site where its path was followed, and its product may lie lower at another. A table of the fastest reaction's rates takes each method's own fastest at each temperature. But on a layer each reaction's way in from the gas was followed too, and gives the top where it's the harder step. A layer's loss counts from the intact layer, with any co-reactant apart. It's that of one of the better-held molecules, so a weaker one may go sooner, and the last ones later. A method that has no value for it is given r²SCAN+rVV10's in the fates. Those and the uptakes are a freshly dosed layer's, before any co-reactant. A star marks what is bound to the surface, and ·H a molecule or ligand that has taken up a hydrogen.", "rates": {"about": "Rates are by transition-state theory, from each named method's energies on r²SCAN+rVV10's structures, with a value for each temperature. The spread is the range of the methods' logarithms. rev-vdW-DF2 and optB88-vdW are close kin, so their agreement shows little. Gases are ideal, with their translation, rigid rotation, symmetry number and spin. Calculated vibrations are r²SCAN+rVV10's harmonic ones, of the whole molecule and of the surface's light atoms that it engages. A small imaginary one counts as real, and any under 50 cm⁻¹ is raised to that. Vibrations from the clean face are r²SCAN+rVV10's harmonic ones for the same sort of state without the inhibitor, so they leave out any entropy that crowding takes. Estimated vibrations come from a rule of ours, which turns a gas's rigid motions into soft vibrations and is fitted to calculated ones, so their prefactors are only typical ones. On 919 calculated states, most of them outside that fit, it misses the free energy's thermal part by 12% on average (about 13-fold in a rate at 280 °C), and by far more with bulky ligands, so it's shifted to match a like calculated state where there is one. Every site is taken to cover 0.2 nm², to match the calculated one, to ignore its neighbours and to trap each molecule that strikes it while it's empty. Desorption follows from that by detailed balance. “At once” marks a constant over kT/h, about 10¹³ s⁻¹, where this theory fails and no spread is given. A reaction's rate is how fast an unreacted site is converted for good, if that were its only reaction. A product can fall back until its by-product leaves, or until a further step uses it up, which is assumed to take a second. Only the time that a site spends unreacted is counted, so a rate can exceed that step's. A layer's group that leaves as a molecule counts as lost only once it's in the gas. An H atom that splits off an arriving molecule on a metal is assumed not to return. The rate includes the wait for a molecule, so it can't exceed the collisions, and methods that all reach that limit may still differ on the barrier. Tunnelling, other conformers and a weakly bound molecule's free gliding are left out, so the spread isn't the whole error. These are single steps on an ideal face, and not rates of growth.", "celsius": [150, 250, 350], "pressures_Pa": {"precursor": 10, "inhibitor": 100, "co-reactant": 100}}, "surfaces": {"TiN(100)": {"is": "bare TiN(100)", "work_function_eV": {"r²SCAN+rVV10": 2.79}}, "SiO₂": {"is": "amorphous SiO₂ with 4.1 OH per nm²", "note": "This is one patch of 1.5 nm² of one glass, whose sites differ from each other and from other patches'. It has strained small rings, and hollows about 5 Å deep.", "slab's_band_edges_from_the_vacuum_eV": {"r²SCAN+rVV10": {"highest_filled": -8.15, "lowest_empty": -1.93}, "HSE06-D3(BJ)": {"highest_filled": -9.09, "lowest_empty": -1.75}}}}, "precursor_on_the_clean_surfaces": {"TiN(100)": {"cell": "1.16 nm², 104 atoms before the gas, 3×3 k-points and 540 eV", "doubts": ["Some of these results are doubtful; see the notes after them."], "whole_molecule": {"shortest_distances_Å": {"its O to the face's Ti": 1.73, "its Ru to the face's N": 1.98}, "its_most_stretched_bond": "Ru–O, by 22%", "bader_charge_of_the_bound_molecule_e": -2.63, "binding_energy_eV": {"r²SCAN+rVV10": -8.75, "rev-vdW-DF2": -7.29, "optB88-vdW": -7.72, "spread": "1.46 eV (17%)"}, "vibrations": "calculated", "desorption": {"log10_prefactor_per_second_at_250_C": 17.5, "log10_rate_constant_per_second": {"r²SCAN+rVV10": [-85.8, -66.1, -52.7], "rev-vdW-DF2": [-68.4, -51.9, -40.8], "optB88-vdW": [-73.5, -56.1, -44.3], "spread": [17.4, 14.2, 11.9]}}}, "fastest_reaction_by_r²SCAN+rVV10_at_250_C": {"equation": "RuO₄ → RuO₂* + O* + O*, in which further bonds part too", "doubts": ["Some of these results are doubtful; see the notes after them."], "sort": "scission of its Ru–O bond", "lengths_at_its_top_Å": {"Ru–O, parting": 2.93}, "bader_charge_of_the_gas's_atoms_at_its_end_e": -3.13, "barrier_eV": {"r²SCAN+rVV10": 1.77, "rev-vdW-DF2": 1.67, "optB88-vdW": 1.65, "spread": "0.12 eV (7%)"}, "top_eV": {"r²SCAN+rVV10": -6.99, "rev-vdW-DF2": -5.62, "optB88-vdW": -6.07, "spread": "1.37 eV (20%)"}, "reaction_energy_eV": {"r²SCAN+rVV10": -7.85, "rev-vdW-DF2": -6.43, "optB88-vdW": -6.95, "spread": "1.42 eV (18%)"}, "vibrations": "calculated", "log10_prefactor_per_second_at_250_C": 12.9, "notes_on_the_results": {"doubts": ["By r²SCAN+rVV10 at 250 °C its product mostly falls back, so its rate rests on the assumed further step, and would be higher if that is quicker.", "One of its bonds parts where no saddle was located, so its saddle is that of another stage.", "Bonds other than its own changed too, and the energies include that."]}}, "log10_rate_of_the_fastest_reaction_per_site_per_second": {"r²SCAN+rVV10": [-10.1, -8.1, -6.7], "rev-vdW-DF2": [-9.6, -7.7, -6.3], "optB88-vdW": [-8.6, -6.8, -5.6], "spread": [1.5, 1.3, 1.1]}, "notes_on_the_results": {"doubts": ["The bound molecule has a bond far longer than in the gas (Ru–O, by 22%), so it's only loosely called whole."]}}, "SiO₂": {"cell": "1.45 nm², 101 atoms before the gas, 1×1 k-points and 540 eV", "whole_molecule": {"shortest_distances_Å": {"its Ru to the face's O": 3.24}, "bader_charge_of_the_bound_molecule_e": -0.02, "binding_energy_eV": {"r²SCAN+rVV10": -0.64, "rev-vdW-DF2": -0.49, "optB88-vdW": -0.7, "HSE06-D3(BJ)": -0.7, "ωB97M-V": -0.62, "spread": "0.21 eV (33%)"}, "vibrations": "calculated", "desorption": {"log10_prefactor_per_second_at_250_C": 15.2, "log10_rate_constant_per_second": {"r²SCAN+rVV10": [8.9, 10.1, 10.9], "rev-vdW-DF2": [10.6, 11.5, 12.1], "optB88-vdW": [8.2, 9.5, 10.4], "HSE06-D3(BJ)": [8.2, 9.6, 10.5], "ωB97M-V": [9.1, 10.3, 11.1], "spread": [2.4, 2.0, 1.7]}}}, "fastest_reaction_by_r²SCAN+rVV10_at_250_C": {"equation": "O–H* + RuO₄ → O–RuO₃(OH)*", "doubts": ["Some of these results are doubtful; see the notes after them."], "sort": "addition of the face's O–H to its oxo ligand", "lengths_at_its_top_Å": {"O–H, parting": 1.39, "H–O, forming": 1.07, "Ru–O, forming": 2.22}, "bader_charge_of_the_gas's_atoms_at_its_end_e": -0.1, "barrier_eV": {"r²SCAN+rVV10": 1.28, "rev-vdW-DF2": 1.2, "optB88-vdW": 1.24, "HSE06-D3(BJ)": 1.5, "ωB97M-V": 1.59, "spread": "0.39 eV (30%)"}, "top_eV": {"r²SCAN+rVV10": 0.64, "rev-vdW-DF2": 0.71, "optB88-vdW": 0.53, "HSE06-D3(BJ)": 0.81, "ωB97M-V": 0.97, "spread": "0.44 eV (69%)"}, "reaction_energy_eV": {"r²SCAN+rVV10": 0.51, "rev-vdW-DF2": 0.62, "optB88-vdW": 0.41, "HSE06-D3(BJ)": 0.64, "ωB97M-V": 0.67, "spread": "0.26 eV (51%)"}, "vibrations": "calculated", "log10_prefactor_per_second_at_250_C": 11.0, "notes_on_the_results": {"doubts": ["By r²SCAN+rVV10 at 250 °C its product mostly falls back, so its rate rests on the assumed further step, and would be higher if that is quicker."]}}, "log10_rate_of_the_fastest_reaction_per_site_per_second": {"r²SCAN+rVV10": [-19.1, -17.8, -16.9], "rev-vdW-DF2": [-20.4, -18.8, -17.7], "optB88-vdW": [-17.9, -16.8, -16.0], "HSE06-D3(BJ)": [-20.7, -19.1, -17.9], "ωB97M-V": [-21.1, -19.4, -18.2], "spread": [3.2, 2.6, 2.2]}}}, "inhibitor_on_the_clean_surfaces": {"TiN(100)": {"cell": "1.16 nm², 104 atoms before the gas, 3×3 k-points and 510 eV", "whole_molecule": {"shortest_distances_Å": {"its N to the face's Ti": 2.59}, "bader_charge_of_the_bound_molecule_e": -0.09, "binding_energy_eV": {"r²SCAN+rVV10": -1.44, "rev-vdW-DF2": -1.21, "optB88-vdW": -1.41, "spread": "0.23 eV (16%)"}, "vibrations": "calculated", "desorption": {"log10_prefactor_per_second_at_250_C": 18.6, "log10_rate_constant_per_second": {"r²SCAN+rVV10": [2.5, 5.6, 7.7], "rev-vdW-DF2": [5.4, 7.9, 9.6], "optB88-vdW": [2.9, 6.0, 8.0], "spread": [2.9, 2.3, 1.9]}}}, "fastest_reaction_by_r²SCAN+rVV10_at_250_C": {"equation": "PhNMe₂ → C₈H₁₀N* + H*, by C–H scission, on the face's metal atoms", "doubts": ["Some of these results are doubtful; see the notes after them."], "sort": "scission of one of its C–H bonds on the face's metal atoms", "lengths_at_its_top_Å": {"C–H, parting": 1.64}, "bader_charge_of_the_gas's_atoms_at_its_end_e": -1.14, "barrier_eV": {"r²SCAN+rVV10": 1.63, "rev-vdW-DF2": 1.7, "optB88-vdW": 1.69, "spread": "0.07 eV (4%)"}, "top_eV": {"r²SCAN+rVV10": 0.19, "rev-vdW-DF2": 0.5, "optB88-vdW": 0.28, "spread": "0.31 eV (163%)"}, "reaction_energy_eV": {"r²SCAN+rVV10": -0.55, "rev-vdW-DF2": -0.12, "optB88-vdW": -0.41, "spread": "0.43 eV (78%)"}, "vibrations": "calculated", "log10_prefactor_per_second_at_250_C": 12.6, "notes_on_the_results": {"doubts": ["By r²SCAN+rVV10 at 250 °C its H could return within a second, so its rate holds only if that H is carried off.", "Its reaction energy is that of a lower form of the product, to which no way was calculated."]}}, "log10_rate_of_the_fastest_reaction_per_site_per_second": {"r²SCAN+rVV10": [-2.0, -1.7], "rev-vdW-DF2": [-6.1, -4.2], "optB88-vdW": [-5.5, -2.8, -2.4]}, "other_reactions": [{"equation": "PhNMe₂ → C₈H₁₀N* + H*, by C–H scission, with the H going to the face's N", "r²SCAN+rVV10": {"top_eV": 0.02, "reaction_energy_eV": -0.26}, "notes_on_the_results": {"doubts": ["At 250 °C its product mostly falls back."]}}]}}, "inhibitor_layers": {"TiN(100)": {"form": "a layer of C₈H₁₀N from PhNMe₂, held by C–Ti and N–Ti bonds (PhNMe₂ → C₈H₁₀N* + ½ H₂)", "doubts": ["Some of these results are doubtful; see the notes after them."], "molecules_in_the_cell": 4, "molecules_per_nm2": 2.2, "height_Å": 5.7, "bonds_to_the_face": {"N–Ti": {"for_each_molecule": 1.0, "mean_Å": 2.4}, "C–Ti": {"for_each_molecule": 1.0, "mean_Å": 2.22}}, "share_of_the_face_hidden_from_above": 0.9, "widest_opening_from_above_Å": 1.2, "widest_opening_with_one_missing_Å": 6.1, "energy_of_adding_the_first_eV": {"r²SCAN+rVV10": -0.61, "rev-vdW-DF2": -0.33, "optB88-vdW": -0.55, "spread": "0.28 eV (46%)"}, "loss_by_H₂": {"equation": "C₈H₁₀N* + H₂ → PhNMe₂ + H*", "top_eV": {"r²SCAN+rVV10": 0.6, "rev-vdW-DF2": 0.63, "optB88-vdW": 0.68, "spread": "0.08 eV (13%)"}, "reaction_energy_with_the_by_product_in_the_gas_eV": {"r²SCAN+rVV10": 1.27, "rev-vdW-DF2": 1.13, "optB88-vdW": 1.41, "spread": "0.28 eV (22%)"}, "vibrations": "calculated", "log10_rate_per_molecule_per_second": {"r²SCAN+rVV10": [-5.7, -3.0, -1.8], "rev-vdW-DF2": [-4.7, -3.1, -2.1], "optB88-vdW": [-7.4, -4.2, -2.5], "spread": [2.7, 1.2, 0.7]}}, "notes_on_the_results": {"doubts": ["The program warned of the cell with 1 molecule (density in vacuum).", "The program warned of the cell with 2 molecules (density in vacuum).", "The program warned of the cell with 3 molecules (density in vacuum).", "The program warned of the cell with 4 molecules (density in vacuum).", "The program warned of the cell with 5 molecules (density in vacuum).", "The program warned of the layer with a hole (density in vacuum)."]}}, "SiO₂": {"no_layer": "No layer was built, since by r²SCAN+rVV10 the whole molecule leaves within a second even at 100 °C, and no reaction that was found would leave a lasting product within an hour at 1 kPa and up to 400 °C."}}, "precursor_on_a_full_layer": {"TiN(100)": {"note": "These take the layer as given, though r²SCAN+rVV10 doesn't show it to stay at 150 or 250 °C.", "cell": "1.78 nm², with 236 atoms in the slab and its layer, 2×2 k-points and a cutoff of 540 eV", "not_searched": ["No further reaction was searched, since in the learned potential the precursor reacts freely with the face itself."], "whole_molecule": "No adsorbed state in which it stays whole is given.", "fastest_reaction_by_r²SCAN+rVV10_at_250_C": {"equation": "RuO₄ → RuO₃* + O*", "doubts": ["Some of these results are doubtful; see the notes after them."], "sort": "scission of its Ru–O bond", "lengths_at_its_top_Å": {"Ru–O, parting": 2.85}, "top_eV": {"r²SCAN+rVV10": -5.62, "rev-vdW-DF2": -4.3, "optB88-vdW": -4.79, "spread": "1.32 eV (23%)"}, "reaction_energy_eV": {"r²SCAN+rVV10": -5.97, "rev-vdW-DF2": -4.65, "optB88-vdW": -5.14, "spread": "1.32 eV (22%)"}, "vibrations": "from the clean face", "notes_on_the_results": {"doubts": ["Its saddle wasn't followed down to the reactants and the products."]}}, "log10_rate_of_the_fastest_reaction_per_site_per_second": {"r²SCAN+rVV10": [4.3, 4.3, 4.2], "rev-vdW-DF2": [4.3, 4.3, 4.2], "optB88-vdW": [4.3, 4.3, 4.2], "spread": [0.0, 0.0, 0.0]}, "notes_on_the_results": {"doubts": ["No sound bound state of the whole precursor was found."]}}}, "precursor_on_a_layer_with_one_molecule_missing": {"TiN(100)": {"note": "These take the layer as given, though r²SCAN+rVV10 doesn't show it to stay at 150 or 250 °C.", "cell": "1.78 nm², with 217 atoms in the slab and its layer, 2×2 k-points and a cutoff of 540 eV", "not_searched": ["No further reaction was searched, since in the learned potential the precursor reacts freely with the face itself."], "whole_molecule": "No adsorbed state in which it stays whole is given.", "fastest_reaction_by_r²SCAN+rVV10_at_250_C": {"equation": "RuO₄ → RuO₃* + O*", "doubts": ["Some of these results are doubtful; see the notes after them."], "sort": "scission of its Ru–O bond", "reaction_energy_eV": {"r²SCAN+rVV10": -9.21, "rev-vdW-DF2": -7.72, "optB88-vdW": -8.2, "spread": "1.49 eV (16%)"}, "vibrations": "from the clean face", "notes_on_the_results": {"doubts": ["A constrained structure stands in for its transition state, so its rate is rough.", "No top was located before its product, and none is given. A constrained structure beyond that product stands in for one in its rates, which would be about the same without it.", "Other bonds changed too, or an inhibitor was pushed up, and the energies include that."]}}, "log10_rate_of_the_fastest_reaction_per_site_per_second": {"r²SCAN+rVV10": [4.3, 4.3, 4.2], "rev-vdW-DF2": [4.3, 4.3, 4.2], "optB88-vdW": [4.3, 4.3, 4.2], "spread": [0.0, 0.0, 0.0]}, "other_reactions": [{"equation": "RuO₄ → its products* (Ru–O parted)", "doubts": ["Some of these results are doubtful; see the notes after them."], "r²SCAN+rVV10": {"reaction_energy_eV": -9.21}, "notes_on_the_results": {"doubts": ["No barrier was found.", "That nothing hinders its way from the gas is the learned potential's finding alone."]}}], "notes_on_the_results": {"doubts": ["No sound bound state of the whole precursor was found, but a pose reacted as DFT relaxed it."]}}}, "comparison": {"about": "These are calculated steps on ideal slabs, and no forecast of whether or where a film grows, even where the methods agree. A rule that we built on such steps called 22 of 50 published cases of selective deposition rightly (44%), where always saying “no selectivity” gets 25. What follows comes from the same states as the rates above. The precursor's uptake is how often an empty site gains it for at least a second. Where the bound molecule stays that long, every collision is assumed to count, less any that a calculated saddle before that state turns back. Otherwise it's the collisions times the chance of its likeliest reaction that leaves its central atom there. It has a range where a product can fall back or carry that atom off, or where the whole molecule, if it ignored its neighbours, would fill most sites but leaves within a second, as the further step that uses that state up takes a second or no time. Where r²SCAN+rVV10 has a by-product leave within that second, its calculated exit is the further step, and gives no range. By our own criterion the inhibitor stays where a lone molecule takes the layer's form within 100 s at 100 Pa, and then can't return to the gas within a second. A form that loses an H to a metal, or an acidic one to a bare metallic nitride's N or a metal's adsorbed O (whose hop to the metal is assumed), stays instead unless it's over 0.2 eV uphill in free energy, with that H adsorbed or gone as H₂ at 0.1 Pa, and always where we lack the H's energy. The layer is then taken to be complete, unless heat removes one of its molecules, or takes one over the top of a scission on a metal (other than a β hydrogen's), within a second, which may only thin it, and the precursor then has no rate. Nor has it where a form that wouldn't last crosses such a top, or loses one of two fragments other than H, sooner than it returns to the gas. Otherwise, where no form stays the surface is taken to be clean, though a few molecules may still break there, and where only another form does, whose layer wasn't calculated, the precursor has no rate. A layer is full by our own cut-off on what a further molecule gains, and a missing molecule's site is as it was before the inhibitor came. Further bonds, cross-links and reactions of a molecule's leftover ligands are left out, and only a few sorts of loss were searched. A form that has given off a by-product is assumed not to return, though on a hydroxylated oxide it might, by taking a neighbouring OH's proton.", "the_inhibitor's_fate": {"TiN(100)": {"note": "These leave out its decomposition, which has no calculated rate.", "r²SCAN+rVV10": ["reacts too slowly to stay", "reacts too slowly to stay", "stays unless it decomposes"], "rev-vdW-DF2": ["reacts too slowly to stay", "doesn't stay", "doesn't stay"], "optB88-vdW": ["reacts too slowly to stay", "reacts too slowly to stay", "reacts too slowly to stay"]}, "SiO₂": {"r²SCAN+rVV10": ["doesn't stay", "doesn't stay", "doesn't stay"], "rev-vdW-DF2": ["doesn't stay", "doesn't stay", "doesn't stay"], "optB88-vdW": ["doesn't stay", "doesn't stay", "doesn't stay"], "HSE06-D3(BJ)": ["doesn't stay", "doesn't stay", "doesn't stay"], "ωB97M-V": ["doesn't stay", "doesn't stay", "doesn't stay"]}}, "log10_of_the_precursor's_uptake_on_TiN(100)_over_that_on_SiO₂": {"without the inhibitor": {"r²SCAN+rVV10": ["11.3 to 23.4", "10.0 to 22.0", "9.1 to 21.1"], "rev-vdW-DF2": ["12.2 to 24.7", "10.7 to 23.1", "9.6 to 21.9"], "optB88-vdW": ["10.1 to 22.2", "9.0 to 21.1", "8.2 to 20.3"], "spread": [2.5, 2.0, 1.6]}}, "at_250_C": {"the inhibitor": "By r²SCAN+rVV10, on TiN(100) the inhibitor reacts too slowly to stay, and on SiO₂ it doesn't stay. On TiN(100) the inhibitor would react in about 10^2.0 s, so a longer dose or a slightly lower barrier would leave some of it.", "without the inhibitor": "By r²SCAN+rVV10, on TiN(100) the precursor binds by 8.8 eV and stays, and is assumed to be taken up at every collision, which is an upper limit, as any barrier on its way in is left out. On TiN(100) its bound state already has a bond far longer than in the gas, and so is partly reacted. On SiO₂ the precursor is taken up by reacting (O–H* + RuO₄ → O–RuO₃(OH)*), at under 10^-10 s⁻¹, or at about 10^-6 s⁻¹ if that product, which can fall back, is used up at once. Its calculated uptake is at least tenfold faster on TiN(100) by all 3 methods."}}, "run_times": {"about": "Measured hours of all the calculations that this pair draws on, most of which other records share. A card is a GPU.", "programs": ["dft", "dft", "PET-MAD-S 1.6.0", "simple-dftd3 1.7"], "r²SCAN+rVV10": {"core_hours": 1340.87}, "rev-vdW-DF2": {"core_hours": 105.12}, "optB88-vdW": {"core_hours": 122.64}, "HSE06-D3(BJ)": {"core_hours": 0.04, "card_hours": 0.04}, "ωB97M-V": {"core_hours": 0.08, "card_hours": 0.07}, "searches, and other runs": {"core_hours": 294.47, "card_hours": 0.09}}}